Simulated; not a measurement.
{"material": "amorphous Co₆₁Ti₁₈Zr₁₁Hf₁₀", "nominal_atomic_percent": {"Co": 61.0, "Hf": 10.0, "Ti": 18.0, "Zr": 11.0}, "how_its_cells_were_made": "The learned potential PET-OMat-S 1.0 cooled 4 melts of about 100 atoms (starting temperature 1900 to 2100 K) at 15 to 17 K/ps, with its pressure corrected to DFT's, to 45% of their starting temperature, and then to 300 K in a few ps. VASP, in r²SCAN at one k-point, with collinear spin from a ferromagnetic start, then relaxed each glass's atoms and volume at 0 K. So fast a quench leaves more disorder than a real glass has, and the composition may really crystallise or unmix.", "cell": "Number 3 of 4. One cell's values scatter about the glass's.", "atoms_in_the_cell": {"Co": 60, "Hf": 10, "Ti": 18, "Zr": 11}, "structure": {"method": "A learned potential's quench, relaxed in r²SCAN by VASP.", "cubic_cell_side_angstrom": 11.149, "positions_angstrom": {"Co": [[7.71, 9.95, 7.5], [5.28, 1.3, 2.15], [4.45, 8.25, 4.49], [8.29, 9.82, 5.24], [3.97, 9.87, 6.18], [10.0, 5.08, 10.43], [10.74, 7.48, 10.13], [2.74, 6.42, 8.97], [3.4, 4.83, 1.94], [10.36, 8.9, 4.71], [4.97, 4.51, 4.66], [4.46, 2.6, 5.83], [2.55, 1.28, 10.14], [0.53, 10.85, 7.27], [6.16, 8.97, 6.06], [3.8, 6.46, 0.24], [8.95, 9.1, 9.46], [10.47, 4.03, 1.7], [8.7, 5.4, 5.83], [9.61, 0.53, 8.59], [0.93, 2.79, 4.37], [11.14, 4.4, 6.06], [7.35, 4.66, 3.95], [3.23, 2.02, 7.97], [5.37, 9.7, 8.49], [10.88, 1.95, 2.58], [8.44, 6.93, 10.66], [5.07, 5.91, 9.23], [7.58, 2.41, 8.74], [5.03, 8.73, 1.54], [4.86, 1.09, 9.32], [7.17, 3.5, 6.16], [1.48, 9.89, 3.26], [6.47, 8.88, 3.65], [6.16, 6.76, 11.14], [5.0, 10.83, 11.02], [1.59, 3.3, 1.88], [1.9, 6.4, 6.57], [4.4, 5.53, 7.06], [6.88, 9.05, 10.7], [1.94, 8.22, 10.32], [5.22, 4.6, 0.13], [0.82, 3.56, 10.63], [0.67, 8.54, 1.04], [9.99, 5.31, 3.61], [8.71, 9.94, 2.88], [9.32, 6.64, 8.34], [7.41, 7.83, 1.59], [1.01, 8.13, 8.16], [0.81, 1.41, 0.49], [8.94, 11.07, 0.18], [0.16, 7.6, 3.09], [7.09, 5.53, 7.55], [8.25, 7.69, 6.44], [5.62, 3.64, 2.29], [3.51, 6.24, 4.82], [6.98, 0.07, 4.02], [10.02, 6.43, 1.41], [10.78, 2.03, 6.35], [1.95, 1.0, 2.86]], "Hf": [[2.45, 3.93, 6.5], [2.79, 7.8, 2.47], [0.1, 10.32, 10.01], [1.37, 5.31, 3.84], [5.42, 3.43, 8.11], [2.69, 10.45, 0.79], [2.83, 10.4, 8.48], [1.73, 8.85, 5.58], [4.29, 10.65, 3.58], [7.97, 4.81, 1.48]], "Ti": [[6.86, 7.71, 8.57], [4.05, 7.8, 7.38], [10.72, 6.78, 5.91], [10.92, 10.73, 1.86], [10.07, 9.27, 7.28], [3.54, 2.34, 0.79], [9.39, 8.76, 0.8], [9.38, 3.27, 4.61], [4.4, 8.47, 10.28], [3.41, 2.85, 3.62], [6.29, 2.3, 4.28], [7.52, 4.88, 9.72], [6.16, 6.5, 5.6], [7.29, 0.03, 9.42], [3.02, 4.14, 9.78], [9.28, 3.83, 7.62], [6.72, 10.47, 1.5], [0.46, 5.49, 8.53]], "Zr": [[2.39, 0.89, 5.72], [8.52, 7.28, 3.76], [0.75, 2.07, 8.52], [6.4, 2.25, 11.11], [1.23, 5.85, 0.54], [5.49, 6.31, 2.67], [8.43, 1.57, 2.34], [9.49, 2.39, 10.62], [10.69, 0.27, 4.64], [8.35, 1.13, 6.46], [5.5, 0.51, 6.75]]}}, "density": {"method": "The volume that VASP's r²SCAN gave after the learned potential's quench.", "known_error": "Against 31 measured amorphous metals it was 3% high on average, and its root-mean-square error in a change was 9%.", "g_per_cm3": 8.61}}